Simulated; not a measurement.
{"formula": "TaCoZn", "space_group": "Cmcm", "property": "orbital make-up of the electronic states", "method": {"name": "r²SCAN, with Löwdin's projections of the states", "program": "our DFT code", "known_error": "In our tests on 61 crystals, our DFT code and VASP agreed within 0.05 eV on a centre and 1 point on a share nine times in ten, but another choice of orbitals often changes a share by 10 to 60% of itself, and typically moves a centre by 0.1 eV, or by 0.3 for an early metal's d and 0.7 for a metal's p."}, "notes": ["Our DFT code projects the states on free atoms' orbitals, made orthogonal by Löwdin's method, and our own script averages over energy, so counts and shares are approximate.", "A shell's centre is the mean energy of the middle 80% of its filled states, over all its element's atoms, and its marks are the means around their 10% and 90% points. Its count includes its share of the bonds, so a formally empty shell has one too.", "In our tests against measurement (in arXiv:1505.05245 and arXiv:2007.11150), r²SCAN put the d states of Zn and Cd 1.6 to 3.2 eV too high.", "Energies are from the Fermi level, and states are counted down to −12 eV, or −17 for Ta 5d and Zn 3d. A shell may have gaps between its marks, so its centre is a mean and needn't be a level. Weight in a distant band can pull a mark far out, and the centre too.", "Densities of states are of both spins, and are converged to about 5%, except beside narrow peaks and in dips. Those at the Fermi level are averaged over about 0.1 eV, so beside a steep edge they take in its tail.", "The rest of the states lies in shells that aren't named, such as most elements' outer s, or in no orbital, as between the atoms. Most metals' empty p shells aren't projected on, so their neighbours' counts and shares take in part of that weight.", "These states are calculated without spin–orbit coupling, which would split Ta 5d.", "The remaining notes are on the crystal's structure and ground state.", "r²SCAN puts the magnetic metals Cr, Fe and Co too low in energy beside many of their compounds, so one that has been made can seem unstable, most of all where that element is among its competing phases."], "values": {"filled_shells": {"Ta 5d": {"electrons_per_atom": 4.3, "centre_eV": -2.73, "lower_mark_eV": -5.7, "upper_mark_eV": -0.7}, "Co 3d": {"electrons_per_atom": 7.9, "centre_eV": -2.17, "lower_mark_eV": -3.6, "upper_mark_eV": -1.0}, "Zn 3d": {"electrons_per_atom": 9.9, "centre_eV": -7.66, "lower_mark_eV": -8.2, "upper_mark_eV": -7.0}}, "states_at_the_fermi_level_per_eV_per_atom": 0.58, "mean_states_per_eV_per_atom_in_ranges_from_the_fermi_level": {"−1.5 to 0 eV": 0.72, "−0.3 to 0 eV": 0.57, "0 to 0.3 eV": 0.51, "0 to 1.5 eV": 0.65}, "shares_at_the_fermi_level_percent": {"Ta 5d": 42, "Co 3d": 37, "Zn 3d": 1, "the rest": 21}, "states_at_the_fermi_level_per_eV_per_atom_of_its_element": {"Ta 5d": 0.72, "Co 3d": 0.63, "Zn 3d": 0.015}}, "structure": {"cell": {"a": 3.994, "b": 8.391, "c": 4.9}, "sites": [["Ta", "4c", 0, 0.2967, 0.25], ["Co", "4c", 0, 0.6099, 0.25], ["Zn", "4a", 0, 0, 0]], "relaxed_in": "r²SCAN", "starting_structure": "a calculated one from the Alexandria database"}, "ground_state": {"method": "r²SCAN", "program": "our DFT code", "energy_above_hull_meV_per_atom": 72, "magnetic_order": "none"}, "notes_on_the_results": {"notes": ["Within 1.5 eV of the Fermi level the density of states, per eV and atom and averaged over about 0.1 eV, is highest (1.23) at the lower end of that range. Within 1.5 eV of the Fermi level it is lowest (0.39) at +1.45 eV."]}, "run_times": {"this_property": ["Our DFT code, r²SCAN single point with density of states (6 atoms, 700 k-points, 4,536-point k-mesh for the density of states): 17 s on 16 vCPUs (AMD EPYC)."]}}